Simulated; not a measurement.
{"formula": "AgInO2", "space_group": "R-3m", "property": "point defect", "of": {"defect": "interstitial H"}, "method": {"name": "DD-RSH-CAM supercell at one k-point, with the atoms held where r²SCAN left them after a search in PBEsol, and corrected for its size", "program": "VASP 6.6.1, with our DFT code for the band gap and the permittivities, and pydefect 0.10.1 for the correction", "known_error": "Hydrogen's levels were 0.13 eV from measured ones on average in eight semiconductors."}, "notes": ["Charges from +1 to −1 were calculated, in a supercell of 64 atoms whose images lie 9.9 Å apart. There, at one k-point, VASP relaxed twelve defect structures with PBEsol, and then, with r²SCAN, the best at each charge that the defect held. A relaxation stops, often at its first step in the second functional, once it is predicted to gain under 4 meV more in the first or 8 meV in the second, and that gain is counted. One that runs out of steps may have up to 50 meV left. The size correction (after Kumagai and Oba) uses a static permittivity of 7.4 to 9.0 by axis.", "VASP then ran DD-RSH-CAM on four of the defect's structures and on the perfect cell, with the atoms held. Those are the states that were stable in r²SCAN or might become so, and the hybrid hasn't tested any other charge. The valence-band top is the perfect cell's highest level, moved by r²SCAN's step from its k-point to the true top, and the gap of 2.4 eV is DD-RSH-CAM's by our DFT code. DD-RSH-CAM's share of exact exchange falls from 100% at short range to 20% at long range, which is the inverse of the crystal's electronic permittivity, and is half way between at 0.3 Å.", "Only a few of its possible places were calculated, so a lower one may have been missed. Only the nearest neighbours are listed, so longer bonds may be left out.", "The remaining notes are on the crystal's structure and ground state.", "r²SCAN puts Cu's and Ag's filled d levels too high, so such a compound's gap is typically 0.8 to 1.5 eV too narrow, and can close."], "caution": "Some of these results are doubtful; see the notes after them.", "values": {"host_band_gap_eV": 2.36, "stable_charges": [1, 0], "transition_levels": [{"charges": "+1/0", "above_valence_band_eV": 2.3, "below_conduction_band_eV": 0.06, "kind": "shallow donor"}]}, "structure": {"cell": {"a": 3.284, "c": 18.951}, "sites": [["Ag", "3a", 0, 0, 0], ["In", "3b", 0, 0, 0.5], ["O", "6c", 0, 0, 0.11]], "relaxed_in": "r²SCAN", "starting_structure": "a measured one from the Crystallography Open Database"}, "ground_state": {"method": "r²SCAN", "program": "our DFT code", "energy_above_hull_meV_per_atom": 0, "magnetic_order": "none"}, "notes_on_the_results": {"notes": ["As the Fermi level rises through the gap, the defect's charge goes from +1 to 0. (+1/0) is shallow: no deeper state of its electron was found, and a hydrogen-like model with a calculated band mass of 0.32 free-electron masses binds it by roughly 0.062 eV. No negative state was found to be stable in the gap.", "Counting from the valence-band top, the study from r²SCAN's energies, in HSE06's gap of 1.6 eV, has (+1/0) shallow, about 0.062 eV from its own band's edge by a hydrogen-like model.", "At a charge of +1, it has 1 O at 0.99 Å.", "These further numbers aren't settled. Another state at a charge of 0 isn't counted, since some of the charge is in a band. If it is counted, then by DD-RSH-CAM's own states, at +1, 0 and −1, (+1/0) lies 0.20 eV inside the conduction band. The energy of so spread an electron depends on the cell. At its one k-point, the perfect crystal's lowest empty level lies 0.78 eV above the conduction-band bottom, and the electron gains up to 0.36 eV by exchange with itself.", "A shallow level's depth isn't the hybrid's own, since the model takes its mass and permittivity from the study in r²SCAN. In our tests on nine oxides of Zn, Cd or main-group metals, DD-RSH-CAM's gap was always wider than the measured one, by 0.7 eV on average. So this gap may be too wide, and levels may lie nearer one edge or both than is given."]}, "run_times": {"this_property": ["Our DFT code, r²SCAN DFPT permittivity and Born charges with their ground state (4 atoms, 256 k-points, 256-point k-mesh for the field's response in a reduced basis): 2.1 min on 4 vCPUs (Intel Xeon).", "Our DFT code, RPA@r²SCAN dielectric matrix at one q-point with its ground state (4 atoms, 16 k-points, 530 empty bands, 150 eV screening cutoff): 2 s on 4 vCPUs (AMD EPYC).", "Our DFT code, DD-RSH-CAM single point (4 atoms, 256 k-points): 11 s on 16 vCPUs (AMD EPYC).", "Our DFT code, DD-RSH-CAM's screened stand-in single point with band energies (4 atoms, 256 k-points, bands at 3 k-points): 25 s on 16 vCPUs (AMD EPYC).", "Our DFT code, r²SCAN single point (4 atoms, 196 k-points): 3 s on 4 vCPUs (AMD EPYC).", "Our DFT code, HSE06 single point with band energies (4 atoms, 256 k-points, bands at 3 k-points): 82 s on 16 vCPUs (Intel Xeon).", "Our DFT code, r²SCAN single point with band energies (4 atoms, 432 k-points, bands at 4 k-points): 4 s on 4 vCPUs (Intel Xeon).", "Our DFT code, r²SCAN DFPT Γ-point phonons, permittivity and Born charges with their ground state (4 atoms, 256 k-points, 256-point k-mesh for the field's response in a reduced basis): 5.4 min on 4 vCPUs (Intel Xeon).", "pydefect, finite-size charge corrections, 14 runs: 2 to 3 s each on 4 vCPUs (AMD EPYC), summing to 32 s.", "Its runs, timed or not, include those on the perfect crystal, and the semilocal search for the defect's structures."]}}